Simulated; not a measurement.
{"formula": "Sr2La2MgTi3O12", "space_group": "P1", "property": "infrared spectrum", "method": {"name": "r²SCAN, from the harmonic vibrations at Γ and the Born charges", "program": "dft", "known_error": "In our tests of r²SCAN on 200 measured infrared and Raman lines of 41 crystals, half of the frequencies were within 1.6% and nine in ten within 7%, soft ones worst, but no intensity was compared with a measurement."}, "notes": ["By symmetry, the optical modes are 57A, seen in both Raman and infrared spectra.", "Only a few kinds of bond are examined in naming a mode's motion, so it may also stretch others.", "The lines are at their harmonic, transverse frequencies. Stability away from Γ wasn't calculated. Intensities are areas, averaged over directions and for a mole of the formula as it's written. A relative one has the largest as 100. Only the main shares of the kinetic energy are given.", "The remaining notes are on the crystal's structure and ground state.", "The gap in r²SCAN is typically 20 to 30% too narrow, by our tests."], "caution": "Some of these results are doubtful; see the notes after them.", "structure": {"cell": {"a": 5.549, "b": 5.56, "c": 7.825, "alpha": 89.96, "beta": 89.98, "gamma": 90}, "sites": [["Sr", "1a", 0, 0, 0], ["Sr", "1a", 0.4732, 0.4988, 0.4889], ["La", "1a", 0.5013, 0.4953, 0.007], ["La", "1a", 0.9615, 0.988, 0.4812], ["Mg", "1a", 0.4858, 0.9971, 0.2435], ["Ti", "1a", 0.4775, 0.9972, 0.7426], ["Ti", "1a", 0.9812, 0.4954, 0.7452], ["Ti", "1a", 0.9892, 0.4964, 0.2441], ["O", "1a", 0.2049, 0.7661, 0.2789], ["O", "1a", 0.217, 0.7706, 0.7076], ["O", "1a", 0.2588, 0.2819, 0.2138], ["O", "1a", 0.2625, 0.2714, 0.7755], ["O", "1a", 0.4832, 0.9278, 0.9831], ["O", "1a", 0.5094, 0.0486, 0.5049], ["O", "1a", 0.7313, 0.7333, 0.7146], ["O", "1a", 0.7273, 0.7217, 0.2697], ["O", "1a", 0.7557, 0.2409, 0.7787], ["O", "1a", 0.7638, 0.2391, 0.2147], ["O", "1a", 0.9906, 0.5508, 0.9903], ["O", "1a", 0.9925, 0.4306, 0.4983]], "relaxed_in": "r²SCAN", "starting_structure": "a calculated one from the Materials Project"}, "values": {"infrared_active_lines": 57, "strongest_line_cm-1": 103, "its_intensity_km_per_mol": 2871, "total_intensity_km_per_mol": 29213, "highest_polar_longitudinal_frequency_cm-1": 784, "lines": [{"frequency_cm-1": 57, "symmetry": "A", "relative_intensity": 2, "raman_active": true, "kinetic_energy": "La 52%, O 37%"}, {"frequency_cm-1": 86, "symmetry": "A", "relative_intensity": 46, "raman_active": true, "kinetic_energy": "O 76%"}, {"frequency_cm-1": 89, "symmetry": "A", "relative_intensity": 8, "raman_active": true, "kinetic_energy": "O 36%, Sr 33%, La 28%"}, {"frequency_cm-1": 93, "symmetry": "A", "relative_intensity": 12, "raman_active": true, "kinetic_energy": "O 44%, La 40%"}, {"frequency_cm-1": 97, "symmetry": "A", "relative_intensity": 47, "raman_active": true, "kinetic_energy": "O 35%, La 28%, Sr 26%"}, {"frequency_cm-1": 100, "symmetry": "A", "relative_intensity": 55, "raman_active": true, "kinetic_energy": "La 58%, O 22%, Ti 18%"}, {"frequency_cm-1": 103, "symmetry": "A", "relative_intensity": 100, "raman_active": true, "kinetic_energy": "La 32%, Ti 30%, O 28%"}, {"frequency_cm-1": 112, "symmetry": "A", "relative_intensity": 93, "raman_active": true, "kinetic_energy": "Sr 39%, O 31%, Ti 23%"}, {"frequency_cm-1": 124, "symmetry": "A", "relative_intensity": 37, "raman_active": true, "kinetic_energy": "O 30%, La 24%, Ti 24%"}, {"frequency_cm-1": 128, "symmetry": "A", "relative_intensity": 42, "raman_active": true, "kinetic_energy": "Sr 31%, La 26%, O 23%"}, {"frequency_cm-1": 131, "symmetry": "A", "relative_intensity": 52, "raman_active": true, "kinetic_energy": "Sr 48%, O 31%"}, {"frequency_cm-1": 138, "symmetry": "A", "relative_intensity": 13, "raman_active": true, "kinetic_energy": "La 45%, Sr 31%, Ti 18%"}, {"frequency_cm-1": 146, "symmetry": "A", "relative_intensity": 34, "raman_active": true, "kinetic_energy": "Sr 39%, Ti 28%, La 21%"}, {"frequency_cm-1": 154, "symmetry": "A", "relative_intensity": 12, "raman_active": true, "kinetic_energy": "Sr 32%, La 29%, O 28%"}, {"frequency_cm-1": 159, "symmetry": "A", "relative_intensity": 6, "raman_active": true, "kinetic_energy": "Ti 36%, Sr 32%, O 20%"}, {"frequency_cm-1": 167, "symmetry": "A", "relative_intensity": 7, "raman_active": true, "kinetic_energy": "Sr 42%, Ti 35%, O 19%"}, {"frequency_cm-1": 175, "symmetry": "A", "relative_intensity": 37, "raman_active": true, "kinetic_energy": "Sr 41%, O 38%"}, {"frequency_cm-1": 182, "symmetry": "A", "relative_intensity": 9, "raman_active": true, "kinetic_energy": "Sr 57%, O 21%, La 18%"}, {"frequency_cm-1": 204, "symmetry": "A", "relative_intensity": 6, "raman_active": true, "kinetic_energy": "O 66%, Ti 16%"}, {"frequency_cm-1": 210, "symmetry": "A", "relative_intensity": 22, "raman_active": true, "kinetic_energy": "O 65%, Ti 19%"}, {"frequency_cm-1": 234, "symmetry": "A", "relative_intensity": 3, "raman_active": true, "kinetic_energy": "O 90%"}, {"frequency_cm-1": 241, "symmetry": "A", "relative_intensity": 9, "raman_active": true, "kinetic_energy": "O 87%"}, {"frequency_cm-1": 255, "symmetry": "A", "relative_intensity": 5, "raman_active": true, "kinetic_energy": "O 87%"}, {"frequency_cm-1": 262, "symmetry": "A", "relative_intensity": 8, "raman_active": true, "kinetic_energy": "O 87%"}, {"frequency_cm-1": 277, "symmetry": "A", "relative_intensity": 36, "raman_active": true, "kinetic_energy": "O 71%, Ti 26%"}, {"frequency_cm-1": 289, "symmetry": "A", "relative_intensity": 8, "raman_active": true, "kinetic_energy": "O 89%"}, {"frequency_cm-1": 294, "symmetry": "A", "relative_intensity": 19, "raman_active": true, "kinetic_energy": "O 48%, Mg 28%, Ti 22%"}, {"frequency_cm-1": 312, "symmetry": "A", "relative_intensity": 1, "raman_active": true, "kinetic_energy": "O 90%"}, {"frequency_cm-1": 317, "symmetry": "A", "relative_intensity": 19, "raman_active": true, "kinetic_energy": "O 62%, Mg 19%, Ti 17%"}, {"frequency_cm-1": 326, "symmetry": "A", "relative_intensity": 5, "raman_active": true, "kinetic_energy": "O 89%"}, {"frequency_cm-1": 327, "symmetry": "A", "relative_intensity": 13, "raman_active": true, "kinetic_energy": "O 88%"}, {"frequency_cm-1": 336, "symmetry": "A", "relative_intensity": 12, "raman_active": true, "kinetic_energy": "O 87%"}, {"frequency_cm-1": 347, "symmetry": "A", "relative_intensity": 50, "raman_active": true, "kinetic_energy": "O 43%, Mg 34%, Ti 22%"}, {"frequency_cm-1": 359, "symmetry": "A", "relative_intensity": 30, "raman_active": true, "kinetic_energy": "O 61%, Mg 22%, Ti 16%"}, {"frequency_cm-1": 363, "symmetry": "A", "relative_intensity": 0, "raman_active": true, "kinetic_energy": "O 92%"}, {"frequency_cm-1": 393, "symmetry": "A", "relative_intensity": 3, "raman_active": true, "kinetic_energy": "Ti 47%, O 27%, Mg 26%"}, {"frequency_cm-1": 395, "symmetry": "A", "relative_intensity": 3, "raman_active": true, "kinetic_energy": "Ti 52%, Mg 33%, O 15%"}, {"frequency_cm-1": 405, "symmetry": "A", "relative_intensity": 1, "raman_active": true, "kinetic_energy": "Ti 60%, Mg 28%"}, {"frequency_cm-1": 430, "symmetry": "A", "relative_intensity": 0, "raman_active": true, "kinetic_energy": "O 98%"}, {"frequency_cm-1": 438, "symmetry": "A", "relative_intensity": 0, "raman_active": true, "kinetic_energy": "O 98%"}, {"frequency_cm-1": 445, "symmetry": "A", "relative_intensity": 2, "raman_active": true, "kinetic_energy": "O 76%"}, {"frequency_cm-1": 453, "symmetry": "A", "relative_intensity": 1, "raman_active": true, "kinetic_energy": "O 59%, Ti 22%, Mg 16%"}, {"frequency_cm-1": 454, "symmetry": "A", "relative_intensity": 0, "raman_active": true, "kinetic_energy": "Ti 36%, O 35%, Mg 24%"}, {"frequency_cm-1": 489, "symmetry": "A", "relative_intensity": 1, "raman_active": true, "kinetic_energy": "O 88%"}, {"frequency_cm-1": 497, "symmetry": "A", "relative_intensity": 5, "raman_active": true, "kinetic_energy": "O 92%", "motion": "stretches Ti–O"}, {"frequency_cm-1": 500, "symmetry": "A", "relative_intensity": 13, "raman_active": true, "kinetic_energy": "O 96%", "motion": "stretches Ti–O"}, {"frequency_cm-1": 504, "symmetry": "A", "relative_intensity": 6, "raman_active": true, "kinetic_energy": "O 88%", "motion": "stretches Ti–O"}, {"frequency_cm-1": 515, "symmetry": "A", "relative_intensity": 2, "raman_active": true, "kinetic_energy": "O 90%", "motion": "stretches Ti–O"}, {"frequency_cm-1": 520, "symmetry": "A", "relative_intensity": 8, "raman_active": true, "kinetic_energy": "O 89%", "motion": "stretches Ti–O"}, {"frequency_cm-1": 523, "symmetry": "A", "relative_intensity": 3, "raman_active": true, "kinetic_energy": "O 95%", "motion": "stretches Ti–O"}, {"frequency_cm-1": 530, "symmetry": "A", "relative_intensity": 1, "raman_active": true, "kinetic_energy": "O 84%", "motion": "stretches Ti–O"}, {"frequency_cm-1": 572, "symmetry": "A", "relative_intensity": 36, "raman_active": true, "kinetic_energy": "O 89%", "motion": "stretches Ti–O"}, {"frequency_cm-1": 588, "symmetry": "A", "relative_intensity": 34, "raman_active": true, "kinetic_energy": "O 90%", "motion": "stretches Ti–O"}, {"frequency_cm-1": 616, "symmetry": "A", "relative_intensity": 33, "raman_active": true, "kinetic_energy": "O 72%, Ti 27%", "motion": "stretches Ti–O"}, {"frequency_cm-1": 691, "symmetry": "A", "relative_intensity": 0, "raman_active": true, "kinetic_energy": "O 98%", "motion": "stretches Ti–O"}, {"frequency_cm-1": 742, "symmetry": "A", "relative_intensity": 0, "raman_active": true, "kinetic_energy": "O 100%", "motion": "stretches Ti–O"}, {"frequency_cm-1": 783, "symmetry": "A", "relative_intensity": 0, "raman_active": true, "kinetic_energy": "O 100%", "motion": "stretches Ti–O"}]}, "ground_state": {"method": "r²SCAN", "program": "dft", "energy_above_hull_meV_per_atom": 16, "magnetic_order": "none"}, "notes_on_the_results": {"notes": ["The second strongest line, at 112 cm⁻¹, is 93% as strong as the strongest, so a small error could make them change places.", "The Born charges, as means over directions and each element's atoms, are 2.51 for Sr, 4.33 for La, 2.53 for Mg, 5.98 for Ti and −2.85 for O. A line's dipole needn't follow from the mean Born charges, since their principal values run from −5.14 to −1.65 for O."]}, "run_times": {"this_property": ["r²SCAN DFPT Γ-point phonons, permittivity and Born charges with their ground state (20 atoms, 64 k-points, further k-points of its own for the field's response): 3.8 min on 16 vCPUs (Intel Xeon).", "r²SCAN DFPT Γ-point phonons with their ground state (20 atoms, 240 k-points): 24 min on 16 vCPUs (Intel Xeon).", "Together these used 7.4 vCPU-hours."]}}